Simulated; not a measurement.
{"formula": "Sr3LaPt8", "space_group": "R3m", "property": "optical response and colour of a metal", "method": {"name": "r²SCAN", "program": "dft", "known_error": "In our tests on 21 metals, its reflectance near 633 nm missed the measured one by 4 percentage points in the median, but by 19 to 28 in copper, TiN and AuAl₂, and in an earlier test by 38 in VN."}, "notes": ["The spectrum is that of independent particles, without local fields or spin–orbit coupling. The free electrons' damping isn't calculated, but taken as 0.1 eV. The transitions between bands are smeared by 0.1 eV, and their lifetimes, which would smooth peaks and dips, are left out.", "A reflectance is a flat surface's at normal incidence, and the colour is that of its mirror reflection in daylight. They and ε are means over polarisations. The film is free-standing and has that mean ε, and the sunlight is AM1.5G. The sphere is far smaller than the wavelength, and a value for a range is a mean over photon energy. The dip is the lowest clear local minimum from 390 to 750 nm, and its place is only rough.", "r²SCAN misplaces the f levels of La, so the transitions from or to them are unreliable.", "The lowest plasmon is taken as the first energy at which ε₁ rises through zero with an ε₂ under 2, or under 5 if that zero is sharp. The strongest peak of energy loss can lie far higher. Over 8 eV ε₁ often grazes zero, so the plasmon can be many eV wide, and another zero could have counted. Its energy hasn't been tested against measurement."], "values": {"unscreened_plasma_energy_of_free_electrons_eV": 4.13, "polarisation_of_plasmon_and_onset": "none, as they are those of the mean ε", "lowest_plasmon_eV": 11.98, "interband_onset_eV": null, "reflectance_percent": {"450 nm": 46, "550 nm": 61, "633 nm": 61, "650 nm": 62}, "permittivity_at_633_nm": {"ε1": -6.3, "ε2": 22}, "dip_in_reflectance": {"wavelength_nm": 460, "reflectance_percent": 44}, "interband_ε2": {"0.5 eV": 39, "0.75 eV": 24, "1 eV": 28, "1.25 eV": 24, "1.5 eV": 29, "2 eV": 21, "3 eV": 12, "5 eV": 6.9}, "plasmonic_quality_−ε1/ε2_at_633_nm": 0.29, "colour_CIELAB": {"L*": 81, "a*": -2, "b*": 13, "C*": 13}, "sunlight_absorbed_by_an_opaque_piece_percent": 41, "daylight_through_a_10_nm_film_percent": 26, "width_of_hyperbolic_range_eV": 0.0, "absorption_of_a_small_sphere_in_water_um2_per_um3": {"400 to 700 nm": 18, "700 to 1350 nm": 4.8}, "mean_interband_ε2_from_800_to_2500_nm": 27}, "structure": {"cell": {"a": 5.53, "c": 27.079}, "sites": [["Sr", "3a", 0, 0, 0], ["Sr", "3a", 0, 0, 0.1239], ["Sr", "3a", 0, 0, 0.4964], ["La", "3a", 0, 0, 0.6225], ["Pt", "3a", 0, 0, 0.3109], ["Pt", "3a", 0, 0, 0.8106], ["Pt", "9b", 0.1657, 0.8343, 0.8949], ["Pt", "9b", 0.1674, 0.8326, 0.3933]], "relaxed_in": "r²SCAN", "starting_structure": "a calculated one from the Alexandria database"}, "ground_state": {"method": "r²SCAN", "program": "dft", "energy_above_hull_meV_per_atom": 2, "magnetic_order": "none"}, "notes_on_the_results": {"notes": ["The free electrons' plasma energy is 4.13 eV (4.1 across c and 4.2 along c). The mean ε₁ first rises through zero at 1.22 eV, but with an ε₂ of 26 that is too damped to count as a plasmon. The lowest zero that is sharp, or has little loss, is the plasmon at 11.98 eV.", "Up to 8 eV, the mean ε₂ of the transitions between bands has a local peak of 34 at 1.6 eV. It is already over 1 at 0.3 eV, the lowest energy that is looked at, so no onset is given. A clear window, in which it stays under 1 just above the plasmon, is looked for only where the plasmon lies under 5 eV.", "Between 0.5 and 5 eV, a small sphere of it in water absorbs with its most prominent peak at 2.55 eV, where its cross-section for each volume is 26 μm² per μm³ and ε is −2.4 + 9.7i for the polarisation that absorbs most. By 5 eV that cross-section has risen further, to 71. The sphere's plasmon needs ε₁ near −3.5 and a small ε₂.", "From 7.11 eV to 7.37 eV, ε₁ is negative for one polarisation and positive for another, and that is the widest of several such stretches. But to count as hyperbolic it has to be larger in size than ε₂ in both, and no such range is 0.05 eV wide. Within that stretch it comes nearest at 7.33 eV, where ε is −0.13 + 4.8i across c and 0.16 + 5.0i along c."]}, "run_times": {"this_property": ["r²SCAN single point with independent-particle optics (12 atoms, 256 k-points, 230 bands, k·p interpolation between the k-points): 3.7 min on 4 vCPUs (AMD EPYC)."]}}